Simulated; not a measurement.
{"formula": "CaRhN", "space_group": "P4_2/mmc", "property": "relaxed structure and formation energy", "method": {"name": "r²SCAN", "program": "dft", "known_error": "On compounds other than oxides and halides in our tests, it missed measured formation enthalpies by 0.06 eV per atom and volumes by 1.6% on average. Its competing phases and elements may have used any of our builds. Put on one zero, their energies agreed within 0.13 meV per atom in nine of ten, but about one magnetic run in fifty ended in another state."}, "notes": ["A learned potential took the relaxation's first steps, and DFT finished it. No distortion of lower symmetry was looked for, except any that an order of spins or orbitals brings, so the crystal may be unstable against one.", "The hull is built from a list of measured and predicted phases of these elements, in the same method. Most of those were relaxed by a learned potential and then loosely by DFT, which in a few left the potential's cell as it was.", "In our tests the cohesive energies of 22 transition metals missed by 0.4 eV per atom on average, and a compound carries its elements' errors in proportion.", "The states at the Fermi level are averaged over about 0.1 eV.", "The formation energy is relative to fcc Ca, fcc Rh and N₂ molecules."], "values": {"formation_energy_eV_per_atom": -0.718, "energy_above_hull_meV_per_atom": 0, "cohesive_energy_eV_per_atom": 4.82, "band_gap_eV": 0.0, "states_at_fermi_level_per_eV_per_atom": 0.42, "unenhanced_sommerfeld_coefficient_mJ_per_K2_per_mol_of_atoms": 0.99, "density_g_per_cm3": 5.39, "volume_Å3_per_atom": 16.14, "magnetic_order": "none", "dimensions_of_bonding": 3, "is_polar": false, "nearest_neighbours_Å": {"Rh–N": 1.87, "Ca–N": 2.55}, "neighbours": {"Ca": "4 N at 2.55 Å and 8 Rh at 3.16 Å [CaN₄ tetrahedron, angles 94 to 118°]", "Rh": "2 N at 1.87 Å (180° apart) and 8 Ca at 3.16 Å", "N": "2 Rh at 1.87 Å (180° apart) and 4 Ca at 2.55 Å [NRh₂Ca₄ octahedron, angles 86 to 94°]"}, "shortest_distances_of_other_pairs_Å": {"Ca–Ca": 3.47, "Rh–Rh": 3.47}, "lowest_mixture_of_other_formulas": [{"formula": "Ca3RhN3", "space_group": "Cmcm", "share_of_atoms": 0.778, "formation_energy_eV_per_atom": -0.786, "structure_is_from": "OQMD"}, {"formula": "Rh", "share_of_atoms": 0.222}], "energy_above_that_mixture_meV_per_atom": -107}, "structure": {"cell": {"a": 3.736, "c": 6.938}, "sites": [["Ca", "2e", 0, 0, 0.25], ["Rh", "2b", 0.5, 0.5, 0], ["N", "2c", 0, 0.5, 0]], "relaxed_in": "r²SCAN", "before_relaxation": {"source": "a calculated one from the Alexandria database", "space_group": "P4_2/mmc", "cell": {"a": 3.781, "c": 6.941}, "sites": [["Ca", "2e", 0, 0, 0.25], ["Rh", "2b", 0.5, 0.5, 0], ["N", "2c", 0, 0.5, 0]]}}, "notes_on_the_results": {"notes": ["Through its 4 N, Ca shares edges with 2 Ca, and corners with 8 Ca (Ca–N–Ca 94 to 180°). That count leaves out Rh.", "Another structure of this formula, one from Alexandria in space group P4/mmm, lies 3 meV per atom above the crystal, which counts as a tie, and has nearly the same volume.", "The relaxed crystal is itself among the listed phases, one from Alexandria.", "No lower state came from starting with parallel or opposed spins."]}, "run_times": {"relaxation_and_ground_state": ["The learned potential PET-MAD, first guess at the structure, which DFT may not use (6 atoms): 13 s on 4 vCPUs (AMD EPYC).", "r²SCAN single point, 11 runs: from 4 s (6 atoms, 100 k-points, spin-polarised) to 18 s (12 atoms, 192 k-points, spin-polarised, light settings) on 4 vCPUs, summing to 1.7 min.", "r²SCAN relaxation (6 atoms, 384 k-points, 7 steps): 10 s on 4 vCPUs (AMD EPYC).", "r²SCAN relaxation (6 atoms, 968 k-points, 5 steps): 8 s on 16 vCPUs (Intel Xeon).", "r²SCAN single point with band energies (6 atoms, 486 k-points, bands at 234 k-points): 13 s on 4 vCPUs (AMD EPYC).", "Together these used 11 vCPU-minutes."]}}